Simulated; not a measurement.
{"formula": "Sr2RuO4", "space_group": "I4/mmm", "property": "phonon-limited electrical resistivity", "method": {"name": "An attempt at harmonic phonons and their coupling to each spin's electrons by linear response in PBEsol, without spin–orbit coupling", "program": "dft", "known_error": "It leaves out magnons and disorder of the spins, and in our tests it gave 0.24 to 0.79 times the measured resistivities of seven magnets that are ordered at 300 K, and Fe's current a polarisation of 21%, against 77% measured in a film (arXiv:2412.20531)."}, "notes": ["It's in PBEsol since the DFT code's linear response in r²SCAN doesn't take magnets.", "The remaining notes are on the crystal's structure and ground state.", "Without a U, r²SCAN can turn an insulating oxide or halide with moments into a metal.", "r²SCAN can give a metal moments that are too large, or that the real one lacks, and can choose the wrong order."], "caution": "The crystal's structure or ground state is in some doubt; see the notes after the results.", "values": {"resistivity_300K_microohm_cm": null}, "structure": {"cell": {"a": 3.89, "c": 12.692}, "sites": [["Sr", "4e", 0, 0, 0.3538], ["Ru", "2a", 0, 0, 0], ["O", "4c", 0, 0.5, 0], ["O", "4e", 0, 0, 0.1618]], "relaxed_in": "r²SCAN", "starting_structure": "a measured one from the Crystallography Open Database"}, "ground_state": {"method": "r²SCAN", "program": "dft", "energy_above_hull_meV_per_atom": 0, "magnetic_order": "ferromagnetic", "kind_of_order_is_decided_in_this_method": false}, "notes_on_the_results": {"notes": ["No value is given. PBEsol loses its moments, so the response would be of another state than the ground state's. Either state may be the real one.", "The remaining notes are on the crystal's structure and ground state.", "The magnetic order is undecided, since the lowest states are too close to rank with confidence.", "The Ru ions lie on a symmetry axis and, by a rough count from the net moment, may have their d level partly filled, and no run started from a Jahn–Teller distortion that alternates from ion to ion. So r²SCAN could have missed a gap that needs such a distortion, or an order of the orbitals or charges.", "The ground state leaves out spin–orbit coupling, which is strong on Ru, and can change or remove the moments, and with them the order and any gap."]}, "run_times": {"this_property": ["PBEsol single point, 3 runs (7 atoms): from 10 s (100 k-points, spin-polarised) to 14 s (972 k-points, spin-polarised) on 4 vCPUs, summing to 35 s.", "PBEsol relaxation (7 atoms, 400 k-points, spin-polarised, 7 steps): 14 s on 4 vCPUs (AMD EPYC).", "Together these used 3.3 vCPU-minutes."]}}